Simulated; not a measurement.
{"formula": "ScHf3P4", "space_group": "P2/c", "property": "orbital make-up of the electronic states", "method": {"name": "r²SCAN, with Löwdin's projections of the states", "program": "our DFT code", "known_error": "In our tests on 61 crystals, our DFT code and VASP agreed within 0.05 eV on a centre and 1 point on a share nine times in ten, but another choice of orbitals often changes a share by 10 to 60% of itself, and typically moves a centre by 0.1 eV, or by 0.3 for an early metal's d and 0.7 for a metal's p."}, "notes": ["Our DFT code projects the states on free atoms' orbitals, made orthogonal by Löwdin's method, and our own script averages over energy, so counts and shares are approximate.", "A shell's centre is the mean energy of the middle 80% of its filled states, over all its element's atoms, and its marks are the means around their 10% and 90% points. Its count includes its share of the bonds, so a formally empty shell has one too.", "Energies are from the Fermi level, and states are counted down to −17 eV. A shell may have gaps between its marks, so its centre is a mean and needn't be a level. Weight in a distant band can pull a mark far out, and the centre too.", "Densities of states are of both spins, and are converged to about 5%, except beside narrow peaks and in dips. Those at the Fermi level are averaged over about 0.1 eV, so beside a steep edge they take in its tail.", "The rest of the states lies in shells that aren't named, such as most elements' outer s, or in no orbital, as between the atoms. Most metals' empty p shells aren't projected on, so their neighbours' counts and shares take in part of that weight.", "The d shell of Sc is wide enough to take in part of the neighbours' states, so its weight in the filled states and at the Fermi level can be too high.", "These states are calculated without spin–orbit coupling, which would split Hf 5d."], "values": {"filled_shells": {"Sc 3d": {"electrons_per_atom": 1.9, "centre_eV": -3.49, "lower_mark_eV": null, "upper_mark_eV": -0.6}, "Hf 5d": {"electrons_per_atom": 3.1, "centre_eV": null, "lower_mark_eV": null, "upper_mark_eV": -0.7}, "P 3p": {"electrons_per_atom": 3.9, "centre_eV": -4.27, "lower_mark_eV": -6.1, "upper_mark_eV": -2.5}}, "states_at_the_fermi_level_per_eV_per_atom": 0.35, "mean_states_per_eV_per_atom_in_ranges_from_the_fermi_level": {"−1.5 to 0 eV": 0.23, "−0.3 to 0 eV": 0.3, "0 to 0.3 eV": 0.4, "0 to 1.5 eV": 0.56}, "shares_at_the_fermi_level_percent": {"Hf 5d": 62, "Sc 3d": 15, "P 3p": 15, "the rest": 8}, "states_at_the_fermi_level_per_eV_per_atom_of_its_element": {"Sc 3d": 0.42, "Hf 5d": 0.57, "P 3p": 0.1}}, "structure": {"cell": {"a": 6.421, "b": 7.414, "c": 6.411, "beta": 109.35}, "sites": [["Sc", "2e", 0, 0.125, 0.25], ["Hf", "2e", 0, 0.624, 0.25], ["Hf", "2f", 0.5, 0.3762, 0.25], ["Hf", "2f", 0.5, 0.8736, 0.25], ["P", "4g", 0.2511, 0.1256, 0.0007], ["P", "4g", 0.2505, 0.3751, 0.4998]], "relaxed_in": "r²SCAN", "starting_structure": "a calculated one from the Alexandria database"}, "ground_state": {"method": "r²SCAN", "program": "our DFT code", "energy_above_hull_meV_per_atom": 36, "magnetic_order": "none"}, "notes_on_the_results": {"notes": ["Part of Hf 5d lies far down, among the s bands, which pull its lower mark down to −9.8 eV, and can pull its centre too, which comes out at −4.12 eV, so neither is given as a value.", "Part of Sc 3d lies far down, among the s bands, which pull its lower mark down to −8.6 eV, so that isn't given as a value.", "Within 1.5 eV of the Fermi level the density of states, per eV and atom and averaged over about 0.1 eV, is highest (0.79) at the upper end of that range. Within 1.5 eV of the Fermi level it is lowest (0.12) at the lower end of that range."]}, "run_times": {"this_property": ["Our DFT code, r²SCAN single point with density of states (16 atoms, 180 k-points, 1,089-point k-mesh for the density of states): 76 s on 16 vCPUs (AMD EPYC)."]}}